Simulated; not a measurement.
{"step": "SiClF* → SiF* + Cl*", "face": "NiSi(111)", "about": "Part of a network of reactions for the thermal atomic layer deposition of NiSi on itself. The slab was cut from the crystal at rev-vdW-DF2's lattice (a = 5.156, b = 3.364, c = 5.600 Å), and is 8.2 Å thick, with its lowest 57% of atoms held and Ni and Si outermost. In rev-vdW-DF2 it had the lowest surface energy, by only 1 to 3%, of 39 endings of 9 low-index faces that aren't polar, each in its smallest cell, at chemical potentials midway between those of the film's equilibria with its two neighbouring solids. In rev-vdW-DF2's tests of this slab with Cl, CO and an adatom, a finer k-mesh than the energies' moved an energy of adsorption by up to 0.01 eV (0.8%), a wider cell (where the site was the same) by 0.009 eV (0.7%), and more held layers by 0.03 eV (2.3%), where the percentages are of those energies' mean size.", "method": "Plane-wave PAW DFT in our DFT code. rev-vdW-DF2 made the structures and vibrations, from starts that learned potentials proposed, and r²SCAN+rVV10, optB88-vdW and RPBE are single points on those structures. optB88-vdW is close kin to rev-vdW-DF2, so their agreement shows little, and RPBE has no dispersion, so it binds large fragments too weakly. A star marks what is adsorbed. Each fragment is alone in its cell on a clean face, where a film that grows is crowded and rough. Energies are electronic, with no zero-point energy unless they say so. The slab is Ni42Si48, with its lowest 51 atoms held, in a cell of 1.16 nm² by 25 Å, with a dipole correction. Its k-mesh is 2×2 shifted for structures and 3×3 shifted for energies, which are extrapolated from a Gaussian smearing of 0.2 eV. Each energy had a search for lower electronic states. rev-vdW-DF2's also tested for a magnet, and the other methods have spin only where it found one. Wavenumbers are with the slab held still, so by the reduced mass the stretch of a bond to one of its atoms is too low, by up to about half where that atom is much the lighter. Reactants and products are each at their lowest found, and apart, from runs that aren't among those timed here. Atoms count as bonded within 1.22 times the sum of their covalent radii plus 0.1 Å, and hollows of different stacking aren't told apart.", "search": "The learned potential PET-MAD began 18 scans and 40 guesses with the bonds half made, and refined the lowest, which it also tried at 24 other places. Another learned potential climbed from 32 copies of the lowest tops. A second search began from a low pose of SiClF* that DFT had relaxed, and DFT also tried pulling that apart. DFT tried 3 of the lowest paths, and a lower one may exist. Moves between sites and conformers are taken to be faster than the step. One calculator jumped between all these structures, which is the likely cause of any warning on its trajectory's energy.", "known_errors": ["Against 15 barriers of small molecules on Ru, Rh, Ir and NiAl, derived from measurements (three are those of functionals that match molecular beams, one of them RPBE), the mean absolute error was 0.41 eV (46% of the mean size) in rev-vdW-DF2, 0.50 (55%) in r²SCAN+rVV10, 0.35 (39%) in optB88-vdW and 0.16 (18%) in RPBE. On average rev-vdW-DF2 put the 7 from the gas 0.56 eV (77%) too low, the 5 splittings on the surface 0.29 eV (31%) too low and the 3 recombinations 0.28 eV (22%) too high. In rev-vdW-DF2, 29 differences between them of over 0.2 eV (0.87 on average) were 58% off, and 86% had the right sign. So rev-vdW-DF2 missed our pass mark (0.2 eV and 25%, with differences under 50% off and 85% right in sign). RPBE met it. Trends between faces are barely tested. No measured case had a halogen, a precursor or a large ligand, or was on Mo or a silicide.", "A random 162 steps were searched again on PET-MAD alone, about three times as hard and from another seed. In rev-vdW-DF2 its top was over 0.1 eV lower (about 14% of a typical barrier) in 24, and that much higher in 11. Only 10 of the lower ones were converged saddles that lead to the products, and those were at most 0.5 eV lower.", "As a test of the program alone, VASP made r²SCAN+rVV10 single points on the same structures for 1099 steps of smaller fragments without spin. Its barriers differed from our DFT code's by a mean 0.004 eV (0.6% of their mean size), and by at most 0.03."], "outcome": "On the lowest proposed path DFT found no saddle, and its start relaxed straight to the products. The top is no stationary point: DFT relaxed it with its reacting coordinates held where PET-MAD's path was highest, and with springs on any other bond within the adsorbate that was about to part.", "top_above_the_reactants_eV": {"rev-vdW-DF2": 0.24, "r²SCAN+rVV10": 0.18, "optB88-vdW": 0.3, "RPBE": 0.43, "range": "0.25 eV, 87% of their mean size (0.12 eV without RPBE)"}, "reaction_energy_eV": {"rev-vdW-DF2": -0.73, "r²SCAN+rVV10": -0.94, "optB88-vdW": -0.63, "RPBE": -0.69, "range": "0.31 eV, 41% of their mean size (0.31 eV without RPBE)", "signs": "agree"}, "rates": {"about": "By transition-state theory, at kT/h over the highest in free energy of the top and the two sides, with no tunnelling, diffusion or count of equivalent paths. Where two fragments meet, a constant is per site, and is to be multiplied by both coverages. The adsorbate's atoms vibrate harmonically on a rigid slab, with imaginary modes and those under 50 cm⁻¹ raised to that, which understates the entropy of what is loosely bound.", "°C": [200, 300, 400], "forward": {"rev-vdW-DF2_zero_point_change_to_the_top_eV": -0.02, "rev-vdW-DF2_prefactor_over_the_top_at_300_°C_per_s": "1.8e+12", "log10_rate_constant_per_s": {"rev-vdW-DF2": [9.9, 10.3, 10.6], "r²SCAN+rVV10": [10.5, 10.9, 11.1], "optB88-vdW": [9.2, 9.8, 10.1], "RPBE": [7.9, 8.7, 9.2], "range": [2.6, 2.2, 1.9], "range_without_RPBE": [1.3, 1.1, 1.0]}}, "backward": {"rev-vdW-DF2_zero_point_change_to_the_top_eV": -0.01, "rev-vdW-DF2_prefactor_over_the_top_at_300_°C_per_s": "2.8e+12", "log10_rate_constant_per_s": {"rev-vdW-DF2": [2.2, 4.0, 5.3], "r²SCAN+rVV10": [0.6, 2.7, 4.2], "optB88-vdW": [2.5, 4.3, 5.5], "RPBE": [0.6, 2.7, 4.1], "range": [1.9, 1.6, 1.4], "range_without_RPBE": [1.9, 1.6, 1.3]}}}, "in_rev-vdW-DF2": {"apart": {"SiClF*": "Si to 2 Si", "Cl*": "Cl to 1 Si", "SiF*": "Si to 2 Ni and 3 Si"}, "along_the_path": {"top": {"eV_against_the_top_on_the_structures_mesh": 0.0, "parting_Si2–Cl3_Å": 2.36, "bonded": "Si to 2 Si; Cl to 1 Si"}, "after": {"eV_against_the_top_on_the_structures_mesh": -0.66, "parting_Si2–Cl3_Å": 3.99, "bonded": "Si to 1 Ni and 3 Si; Cl to 1 Si"}}, "at_the_top": {"bonds_to_the_slab_Å": {"Si2–Si(s)": [2.3, 2.32], "Cl3–Si(s)": [2.33]}, "own_bonds_Å": {"F1–Si2": 1.61, "Si2–Cl3": 2.36}, "bader_charge_e": -0.54, "bader_charges_e": {"F1": -0.86, "Si2": 1.0, "Cl3": -0.69}, "work_function_eV": {"clean": 4.92, "with_it": 5.05}, "largest_move_of_a_slab_atom_Å": 0.27, "wavenumbers_cm-1": "79 93 101 107 180 210 289 355 834", "structure_Å": "F1 0.00 0.00 2.62; Si2 0.34 -0.62 1.17; Cl3 1.05 -2.71 2.02; Si(s) -1.09 -1.22 -0.52; Si(s) 2.12 -0.20 -0.26; Si(s) 1.86 -3.48 -0.02"}}, "notes": ["Another path has a saddle in rev-vdW-DF2, at +0.18 eV from this top."], "run_times": ["a search for a fragment's poses with the learned potential PET-MAD (93 atoms): 677 s on 16 vCPUs (AMD EPYC).", "a search for a step's saddles with the learned potential PET-MAD, 2 runs (93 atoms): 1,265 to 1,366 s each on 16 vCPUs (AMD EPYC, Intel Xeon).", "rev-vdW-DF2 search for a saddle and its ends in our DFT code, with the learned potential PET-MAD choosing the steps, 4 runs (93 atoms): 353 to 2,429 s each on 16 vCPUs (AMD EPYC, Intel Xeon).", "rev-vdW-DF2 relaxation of a slab in our DFT code (90 atoms): 40 s on 16 vCPUs (AMD EPYC).", "rev-vdW-DF2 single point on a slab in our DFT code, with a search for lower electronic states, 3 runs (90 to 93 atoms): 27 to 356 s each on 16 vCPUs (AMD EPYC).", "r²SCAN+rVV10 single point on a slab in our DFT code, with a search for lower electronic states, 2 runs (90 to 93 atoms): 126 to 202 s each on 16 vCPUs (AMD EPYC).", "optB88-vdW single point on a slab in our DFT code, with a search for lower electronic states, 2 runs (90 to 93 atoms): 44 to 66 s each on 16 vCPUs (AMD EPYC).", "RPBE single point on a slab in our DFT code, with a search for lower electronic states, 2 runs (90 to 93 atoms): 29 to 55 s each on 16 vCPUs (AMD EPYC).", "searches for saddles and their ends with a learned potential, and not DFT (93 atoms): 13 s on one shared H100.", "rev-vdW-DF2 force constants of an adsorbate by finite differences in our DFT code (93 atoms): 345 s on 16 vCPUs (AMD EPYC)."]}